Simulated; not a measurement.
{"formula": "Sr6Mg7", "space_group": "R-3m", "property": "optical response and colour of a metal", "method": {"name": "r²SCAN", "program": "dft", "known_error": "In our tests on 21 metals, its reflectance near 633 nm missed the measured one by 4 percentage points in the median, but by 19 to 28 in copper, TiN and AuAl₂, and in an earlier test by 38 in VN."}, "notes": ["The spectrum is that of independent particles, without local fields or spin–orbit coupling. The free electrons' damping isn't calculated, but taken as 0.1 eV. The transitions between bands are smeared by 0.1 eV, and their lifetimes, which would smooth peaks and dips, are left out.", "A reflectance is a flat surface's at normal incidence, and the colour is that of its mirror reflection in daylight. They and ε are means over polarisations. The film is free-standing and has that mean ε, and the sunlight is AM1.5G. The sphere is far smaller than the wavelength, and a value for a range is a mean over photon energy.", "The lowest plasmon is taken as the first energy at which ε₁ rises through zero with an ε₂ under 2, or under 5 if that zero is sharp. The strongest peak of energy loss can lie far higher. Over 8 eV ε₁ often grazes zero, so the plasmon can be many eV wide, and another zero could have counted. Its energy hasn't been tested against measurement."], "values": {"unscreened_plasma_energy_of_free_electrons_eV": 3.31, "least_unscreened_plasma_energy_over_polarisations_eV": 3.16, "polarisation_of_plasmon_and_onset": "none, as they are those of the mean ε", "lowest_plasmon_eV": 9.0, "interband_onset_eV": null, "reflectance_percent": {"450 nm": 63, "550 nm": 71, "633 nm": 78, "650 nm": 79}, "permittivity_at_633_nm": {"ε1": -11, "ε2": 5.9}, "interband_ε2": {"0.5 eV": 99, "0.75 eV": 40, "1 eV": 25, "1.25 eV": 17, "1.5 eV": 12, "2 eV": 5.5, "3 eV": 3.6, "5 eV": 2.0}, "plasmonic_quality_−ε1/ε2_at_633_nm": 1.9, "colour_CIELAB": {"L*": 88, "a*": 2, "b*": 7, "C*": 7}, "sunlight_absorbed_by_an_opaque_piece_percent": 24, "daylight_through_a_10_nm_film_percent": 51, "width_of_hyperbolic_range_eV": 0.0, "absorption_of_a_small_sphere_in_water_um2_per_um3": {"400 to 700 nm": 42, "700 to 1350 nm": 4.1}, "mean_interband_ε2_from_800_to_2500_nm": 31}, "structure": {"cell": {"a": 6.622, "c": 36.831}, "sites": [["Sr", "6c", 0, 0, 0.1688], ["Sr", "6c", 0, 0, 0.3464], ["Sr", "6c", 0, 0, 0.447], ["Mg", "3a", 0, 0, 0], ["Mg", "18h", 0.1654, 0.8346, 0.9282]], "relaxed_in": "r²SCAN", "starting_structure": "a calculated one from the Alexandria database"}, "ground_state": {"method": "r²SCAN", "program": "dft", "energy_above_hull_meV_per_atom": 57, "magnetic_order": "none"}, "notes_on_the_results": {"notes": ["The free electrons' plasma energy is 3.31 eV (3.4 across c and 3.2 along c). With the transitions between bands, the lowest plasmon lies at 9.00 eV, where the mean ε₁ rises through zero and ε₂, with the free electrons' part, is 0.29.", "The mean ε₂ of the transitions between bands is already over 1 at 0.3 eV, the lowest energy that is looked at, so no onset is given. A clear window, in which it stays under 1 just above the plasmon, is looked for only where the plasmon lies under 5 eV.", "At 633 nm, depending on the polarisation, it reflects 80% across c and 74% along c, a contrast of 6 points.", "Between 0.5 and 5 eV, a small sphere of it in water absorbs with its most prominent peak at 3.76 eV, where its cross-section for each volume is 154 μm² per μm³ and ε is −2.8 + 2.1i for the polarisation that absorbs most. The sphere's plasmon needs ε₁ near −3.5 and a small ε₂."]}, "run_times": {"this_property": ["r²SCAN single point with independent-particle optics (13 atoms, 196 k-points, 220 bands, k·p interpolation between the k-points): 2.9 min on 4 vCPUs (AMD EPYC)."]}}